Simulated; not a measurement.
{"formula": "Li3Mg2PuO6", "space_group": "C2/m", "property": "effective masses", "method": {"name": "r²SCAN without spin–orbit coupling or phonons, as the bare bands' conductivity masses, averaged over each edge's carriers at 300 K", "program": "The DFT code and BoltzTraP2 26.3.1"}, "notes": ["A carrier's mass is the harmonic mean over directions.", "The distance to the next band is the least at one k-point, among the states within 0.1 eV of the edge.", "The masses are averaged over magnetic domains.", "The moments are held in their order, which a real crystal may have lost at 300 K. Another order, even of nearly the same energy, can halve or double a heavy mass.", "Values are capped at 50 mₑ. A heavier mass is only rough, and the interpolation's noise can make it far too light.", "In reality an actinide's 5f bands are much changed by spin–orbit coupling and by correlation, which are left out, so the figures for any edge that is made of them are only a rough guide.", "The remaining notes are on the crystal's structure and ground state.", "A partly filled 5f shell has several states in r²SCAN, and a calculation can end in one that is up to 0.1 eV per atom above the lowest, with another gap and another ranking of the magnetic orders.", "r²SCAN puts the filled 5f levels of plutonium too high and the empty ones too low, so the real gap may be much wider than r²SCAN's, as it was by 1.5 to 2 eV in our tests of three dioxides.", "r²SCAN can choose the wrong magnetic order, or give one to a crystal that really has none."], "caution": "Some of these results are doubtful; see the notes after them.", "structure": {"cell": {"a": 5.307, "b": 9.363, "c": 5.166, "beta": 108.06}, "sites": [["Li", "2a", 0, 0, 0], ["Li", "4g", 0, 0.3082, 0], ["Mg", "4h", 0, 0.1678, 0.5], ["Pu", "2d", 0, 0.5, 0.5], ["O", "4i", 0.2344, 0, 0.7269], ["O", "8j", 0.2419, 0.3313, 0.7351]], "relaxed_in": "r²SCAN", "starting_structure": "a calculated one from the Alexandria database"}, "values": {"electron_mass_mₑ": "over 50", "electron_masses_by_direction_mₑ": {"along b": "over 50", "along [10−1]": "over 50", "at 2° from [101]": "over 50"}, "electron_density_of_states_mass_mₑ": 22, "effective_density_of_conduction_states_at_300_K_per_cm3": 2.5e+21, "distance_to_the_next_conduction_band_of_its_spin_eV": 0.4, "hole_mass_mₑ": 12, "hole_masses_by_direction_mₑ": {"along b": 8.9, "at 14° from [101]": 8.9, "at 15° from [10−1]": 40}, "hole_density_of_states_mass_mₑ": 9.3, "effective_density_of_valence_states_at_300_K_per_cm3": 7.1e+20, "distance_to_the_next_valence_band_of_its_spin_eV": 0.08}, "ground_state": {"method": "r²SCAN", "program": "dft", "energy_above_hull_meV_per_atom": 52, "magnetic_order": "antiferromagnetic"}, "notes_on_the_results": {"notes": ["Electrons: 80 mₑ along b, 100 along [10−1] and 150 at 2° from [101], with a harmonic mean of 100. Their density-of-states mass, with all bands and valleys, is 21.5 mₑ. At the edge's own wavevector, the next band of its spin lies 0.45 eV higher. Among the states within 0.1 eV of the edge, that vertical distance falls to about 0.40 eV.", "The gap of these bands, 1.29 eV, is well under HSE06's, 3.15, so their edges may be other states than the real ones, or have other shapes.", "The magnetic cell is twice as large as the crystal's primitive cell. That folds the bands, so the next band can be the same one, brought from another wavevector.", "The remaining notes are on the crystal's structure and ground state.", "The ground state's moments on plutonium are the spins alone, without the orbital moments that spin–orbit coupling brings. The real moments on plutonium, and their order, may be quite different, or they may vanish."], "on_the_method": {"known_error": "We have no test on magnets or on bands as narrow as its electrons' and holes', whose masses depend strongly on the functional, and whose real carriers often hop as small polarons."}}, "run_times": {"this_property": ["r²SCAN single point with band energies, 4 runs (24 atoms, 144 k-points, spin-polarised): from 2.7 min (bands at 220 k-points) to 3.5 min (bands at 320 k-points) on 16 vCPUs (Intel Xeon), summing to 12 min.", "BoltzTraP2, band interpolation and Boltzmann transport (24 atoms, 10 bands, 294 irreducible k-points): 7 s on 4 vCPUs (Intel Xeon).", "Together these used 3.3 vCPU-hours."]}}